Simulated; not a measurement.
{"formula": "K5Y2Si4O13F", "space_group": "P2_1/m", "property": "point defect", "of": {"defect": "Co on Y's site", "site": ["Y", "2e", 0.8303, 0.25, 0.6099]}, "method": {"name": "r²SCAN supercell at one k-point, searched from several starting structures in PBEsol, corrected for its size, and set against HSE06's band edges", "program": "VASP 6.6.1, with our DFT code for the band edges and the permittivity, and pydefect 0.10.1 for the correction", "known_error": "Twenty-nine levels of Ti to Cu, nearly all in tetrahedral semiconductors, were 0.2 eV from measured ones on average, but both in gaps of over 3.5 eV were 0.8 too high; formation energies were 0.5 eV off for Schottky and Frenkel pairs, nearly all in halides, and a like calculation of neutral oxygen vacancies was 0.8 eV off."}, "notes": ["An electron that might trap itself beside it wasn't sought. Only the nearest neighbours are listed, so longer bonds may be left out.", "The remaining notes are on the crystal's structure and ground state.", "The gap in r²SCAN is typically 20 to 30% too narrow, by our tests."], "caution": "Some of these results are doubtful; see the notes after them.", "values": {"stable_charges": null, "transition_levels": null, "formation_energy_with_fermi_level_at_valence_band_top_eV": null, "formation_energy_with_fermi_level_in_mid_gap_eV": null}, "structure": {"cell": {"a": 7.145, "b": 5.779, "c": 17.972, "beta": 92.45}, "sites": [["K", "2e", 0.0246, 0.25, 0.2502], ["K", "2e", 0.2932, 0.25, 0.6838], ["K", "2e", 0.2984, 0.25, 0.4949], ["K", "2e", 0.6284, 0.25, 0.8049], ["K", "2e", 0.7687, 0.25, 0.0107], ["Y", "2e", 0.0944, 0.25, 0.8691], ["Y", "2e", 0.8303, 0.25, 0.6099], ["Si", "2e", 0.2129, 0.25, 0.0766], ["Si", "2e", 0.4615, 0.25, 0.3261], ["Si", "2e", 0.5836, 0.25, 0.168], ["Si", "2e", 0.8362, 0.25, 0.4166], ["O", "2e", 0.1806, 0.25, 0.9865], ["O", "2e", 0.431, 0.25, 0.2343], ["O", "2e", 0.446, 0.25, 0.0917], ["O", "2e", 0.6891, 0.25, 0.3413], ["O", "2e", 0.7195, 0.25, 0.4921], ["O", "4f", 0.0441, 0.5161, 0.5929], ["O", "4f", 0.1268, 0.0179, 0.1126], ["O", "4f", 0.2931, 0.5173, 0.8283], ["O", "4f", 0.3739, 0.0146, 0.3558], ["F", "2e", 0.9592, 0.25, 0.742]], "relaxed_in": "r²SCAN", "starting_structure": "a calculated one from the Materials Project"}, "ground_state": {"method": "r²SCAN", "program": "our DFT code", "energy_above_hull_meV_per_atom": 0, "magnetic_order": "none"}, "notes_on_the_results": {"notes": ["Charges from +2 to −2 were calculated, in a supercell of 100 atoms whose images lie 9.2 Å apart. There, at one mean-value k-point, away from Γ, VASP relaxed 25 defect structures with PBEsol, and then, with r²SCAN, the best at each charge that the defect held. A relaxation stops, often at its first step in the second functional, once it is predicted to gain under 4 meV more in the first or 8 meV in the second, and that gain is counted. One that runs out of steps may have up to 50 meV left. The size correction (after Kumagai and Oba) uses a static permittivity of 8.1 to 11.4 by axis. Of two sites it is on the one that is lowest at a charge of 0, by 0.13 eV in PBEsol. Its other charges were started only there, and on another site its levels may differ.", "The band edges are HSE06's, by our DFT code, 6.2 eV apart. Aligned by the mean electrostatic potential, HSE06's valence-band top lies 0.78 eV below r²SCAN's, and its conduction-band bottom 0.21 eV above r²SCAN's, whose gap is 5.18 eV with the supercell's settings. Unless it is said below, a deep level stays put while those edges move, so its depth changes by that edge's shift.", "The defect's levels aren't settled, since at a charge of +2, +1, −1 and −2 a run didn't finish or didn't settle.", "The study goes on without counting those runs of the defect, so none of the numbers below is settled. That leaves no calculated state at a charge of −2, though one there may be stable. It may lie far lower, so any formation energy below may be far too high, and any charge beyond those that were calculated is a guess. As the Fermi level rises through the gap, the defect's charge goes from 0 to −1. (0/−1) lies 2.19 eV above the valence-band top and 3.98 eV below the conduction-band bottom.", "At a charge of 0, with four unpaired electrons and 80% of the atoms' spin on one Co, it has 5 O at 1.92 to 2.15 Å, where Y had 5 O at 2.20 to 2.23 Å and 1 F at 2.51 Å (of which 1 F is now 2.90 Å away). At a charge of −1, with three unpaired electrons and 93% of the atoms' spin on one Co, it has 5 O at 2.04 to 2.18 Å, where Y had 5 O at 2.20 to 2.23 Å and 1 F at 2.51 Å (of which 1 F is now 2.95 Å away).", "Formation energy, not settled: 1.01 eV with the Fermi level in mid-gap (1.91 eV at the valence-band top and −2.08 eV at the conduction-band bottom), under the conditions of growth that favour the defect most, with chemical potentials, counted from the elements at 0 K, of −1.72 eV for Co and −8.61 eV for Y, in equilibrium with O₂ gas at 1000 K and 1 bar, solid K₃YSi₂O₇ (structure by analogy), solid K₉Y₃Si₁₂O₃₂F₂ from the Materials Project, solid Co₃O₄ from the Materials Project and solid KF from the Materials Project. Where the energy is below zero, the defect would form until it had moved the Fermi level.", "At a charge of 0 the defect can capture an electron from the conduction-band bottom, which frees 3.98 eV. Its luminescence isn't settled, since its levels aren't, so these numbers are only for information. The atoms then move, by 3.0 amu^½ Å in mass-weighted distance, and give 1.06 eV to phonons, so the emission peaks at 2.92 eV. Of that relaxation, 0.34 eV is the correction for the cell's size, mostly for the ions' polarisation beyond it. The motion and its forces are only those within the cell. By the forces that set off that motion, the phonons' mean energy is 84 meV, and so the Huang–Rhys factor is 13. That makes the band 0.70 eV wide at half its height in the cold, and 0.73 eV at 300 K. The two states' parabolas cross 2.0 eV up, which is the classical barrier to capture without light. Any error in HSE06's gap passes into these energies.", "At a charge of +2, +1, −1 and −2 at least one starting structure didn't settle, or rearranged the whole cell, and is left out. Where Co has a partly filled d or f shell, its levels are less sure, since r²SCAN misplaces such a shell."]}, "run_times": {"this_property": ["Our DFT code, r²SCAN single point (50 atoms, 12 k-points): 25 s on 4 vCPUs (AMD EPYC).", "Our DFT code, HSE06 single point (50 atoms, 8 k-points): 61 s on 32 vCPUs (AMD EPYC).", "Our DFT code, r²SCAN single point with band energies (50 atoms, 24 k-points, bands at 4 k-points): 12 s on 16 vCPUs (AMD EPYC).", "Our DFT code, r²SCAN DFPT Γ-point phonons, permittivity and Born charges with their ground state (50 atoms, 12 k-points, further k-points of its own for the field's response): 2.6 min on 16 vCPUs (AMD EPYC).", "pydefect, finite-size charge corrections, 13 runs: 2 to 5 s each on 4 vCPUs, summing to 41 s.", "Its runs, timed or not, include those on the perfect crystal, and any on an element, but not those behind its hull of competing phases."]}}